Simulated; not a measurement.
{"formula": "Sc2InIrO8", "space_group": "Cmmm", "property": "Mössbauer parameters", "of": {"nucleus": "193Ir"}, "method": {"name": "r²SCAN", "program": "dft", "known_error": "These runs use the DFT code's usual PAW data, as the ground state did."}, "notes": ["The hyperfine field rests on the calculated magnetic order, leaves out its orbital and dipolar parts, which can be as large, and isn't given as a value. It has hardly been tested at this nucleus, and may be several times off.", "Spin–orbit coupling is left out, which can move the gradients at and beside In and Ir. In our tests it moved some heavy elements' by next to nothing, and Bi's in Bi₂Se₃ by over half.", "The gradients are those of the magnetic state, whose order, uneven filling of the orbitals or slight distortion can give a site a gradient or an asymmetry that the structure's symmetry forbids.", "The gradient at Ir depends on how its open d shell is filled, which spin–orbit coupling, left out here, can change. In our tests on four salts of Fe with nearly degenerate d orbitals, the splittings were mostly 1.6 to 3 times too large.", "The remaining notes are on the crystal's structure and ground state.", "Without a U, r²SCAN can turn an insulating oxide or halide with moments into a metal.", "The magnetic orders were compared without spin–orbit coupling, which is strong on Ir, and can change which is lowest.", "r²SCAN can give a metal moments that are too large, or that the real one lacks, and can choose the wrong order."], "caution": "The crystal's structure or ground state is in some doubt; see the notes after the results.", "values": {"sites": {"Ir": {"isomer_shift_mm_per_s": 1.43, "quadrupole_splitting_mm_per_s": -2.42, "Vzz_1e21_V_per_m2": -15.7, "asymmetry": 0.14, "Vzz_axis": "along c", "contact_hyperfine_field_T": null}}}, "structure": {"cell": {"a": 6.609, "b": 6.791, "c": 6.448}, "sites": [["Sc", "4k", 0, 0, 0.2452], ["In", "2b", 0.5, 0, 0], ["Ir", "2c", 0.5, 0, 0.5], ["O", "4g", 0.1928, 0, 0], ["O", "4h", 0.2137, 0, 0.5], ["O", "8n", 0, 0.3088, 0.2858]], "relaxed_in": "r²SCAN", "starting_structure": "a calculated one from the Alexandria database"}, "ground_state": {"method": "r²SCAN", "program": "dft", "energy_above_hull_meV_per_atom": 93, "magnetic_order": "ferromagnetic", "kind_of_order_is_decided_in_this_method": false}, "notes_on_the_results": {"notes": ["The parameters are for atoms at rest. Velocities are for the γ ray of 73 keV. The splitting has the sign of eQVzz, for the ground level's tabulated quadrupole moment Q of +751 mb (Stone, IAEA, INDC(NDS)-0833, 2021).", "At Ir the calculation gives a contact hyperfine field of −61.2 T, counted as positive along the crystal's net spin moment.", "By Löwdin's projections in the DFT code, Ir's d orbitals hold 6.43 electrons, and dxy + dx²−y² − (dxz + dyz)/2 − dz² is −0.09, with z along the axis of Vzz. These counts move charge from anions to cations, so they compare only between sites with like neighbours, and to about 0.03 electron. A positive imbalance makes Vzz more positive, but uneven p orbitals, which aren't counted, often outweigh it.", "The isomer shift is against Ir metal, from the density at the nucleus by a straight line that is fitted to the measured shifts of 7 sites. So few sites make the known error itself unsure, and five of them are complex ions, which we calculated in salts of our own choice.", "The remaining notes are on the crystal's structure and ground state.", "The magnetic order is undecided, since the lowest states are too close to rank with confidence.", "Spin–orbit coupling takes the ground state's density of states at the Fermi level from 0.16 to 0.22 per eV per atom."]}, "run_times": {"this_property": ["r²SCAN single point with electric field gradients (12 atoms, 1,372 k-points, spin-polarised): 54 s on 16 vCPUs (Intel Xeon).", "r²SCAN single point with electric field gradients on a coarser k-mesh as a check (12 atoms, 640 k-points, spin-polarised): 57 s on 4 vCPUs (Intel Xeon).", "r²SCAN single point (12 atoms, 768 k-points, spin-polarised): 40 s on 16 vCPUs (AMD EPYC).", "Together these used 29 vCPU-minutes."]}}